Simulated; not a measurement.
{"formula": "Au9Ga2Bi", "space_group": "P6/mmm", "property": "plasma frequency and Fermi velocity", "method": {"name": "r²SCAN", "program": "The DFT code and BoltzTraP2 26.3.1", "known_error": "In our tests on 28 metals, its plasma frequencies missed the measured ones by 13% in the median and were mostly too high, most of all in the magnets Fe and FeSn, at 1.7 and 2.6 times the measured."}, "notes": ["BoltzTraP2 interpolated the bands from 567 irreducible k-points. The sums over the Fermi surface are at 300 K, without spin–orbit coupling. The plasma frequency is Drude's, unscreened. All electrons are taken to have one mean free path λ, which isn't calculated. Correlations that make electrons heavier are left out."], "values": {"plasma_frequency_eV": 5.3, "rms_fermi_velocity_1e5_m_per_s": 8.86, "resistivity_times_mean_free_path_1e-16_ohm_m2": 16.2, "lowest_plasma_frequency_eV": 5.23, "highest_plasma_frequency_eV": 5.34, "resistivity_times_mean_free_path_along_best_axis_1e-16_ohm_m2": 15.9, "resistivity_times_mean_free_path_along_worst_axis_1e-16_ohm_m2": 16.4}, "structure": {"cell": {"a": 8.885, "c": 3.251}, "sites": [["Au", "3f", 0.5, 0, 0], ["Au", "6m", 0.1847, 0.3694, 0.5], ["Ga", "2c", "1/3", "2/3", 0], ["Bi", "1a", 0, 0, 0]], "relaxed_in": "r²SCAN", "starting_structure": "a calculated one from the Alexandria database"}, "ground_state": {"method": "r²SCAN", "program": "dft", "energy_above_hull_meV_per_atom": 65, "magnetic_order": "none"}, "notes_on_the_results": {"notes": ["The plasma frequency is 5.34 eV in the ab plane and 5.23 along c, with a root mean square of 5.30. On their own k-mesh, these sums have 0.25 states per eV and atom at the Fermi level.", "The resistivity times λ is 16.4 × 10⁻¹⁶ Ω m² in the ab plane and 15.9 along c, with a harmonic mean of 16.2."]}, "run_times": {"this_property": ["r²SCAN single point with band energies (12 atoms, 300 k-points, bands at 48 k-points): 36 s on 4 vCPUs (Intel Xeon).", "r²SCAN single point with band energies, 6 runs (12 atoms, 300 k-points): from 15 s (bands at 110 k-points) to 42 s (bands at 567 k-points) on 16 vCPUs, summing to 2.4 min.", "BoltzTraP2, band interpolation and Boltzmann transport, 4 runs (12 atoms, 7 bands): from 9 s (240 irreducible k-points) to 13 s (110 irreducible k-points) on 4 vCPUs (AMD EPYC), summing to 44 s.", "Together these used 44 vCPU-minutes."]}}